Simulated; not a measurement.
{"formula": "YMoGe3", "space_group": "P6_3/mmc", "property": "electric field gradients and quadrupole couplings", "method": {"name": "r²SCAN", "program": "dft", "known_error": "In our tests on 74 crystals, 83 quadrupole couplings of various elements lay typically 10% from the measured ones, and within 25% four times in five, though small ones can be far off."}, "notes": ["The gradients are for atoms at rest. Vzz is the tensor's principal value of largest size. A coupling is the size of eQVzz/h, for the isotope's tabulated quadrupole moment Q (Stone, IAEA, INDC(NDS)-0833, 2021)."], "caution": "Some of these results are doubtful; see the notes after them.", "structure": {"cell": {"a": 6.206, "c": 5.667}, "sites": [["Y", "2c", "1/3", "2/3", 0.25], ["Mo", "2a", 0, 0, 0], ["Ge", "6h", 0.8002, 0.6004, 0.25]], "relaxed_in": "r²SCAN", "starting_structure": "a guess, made by putting other elements into a structure that a learned potential had relaxed, and scaling its cell"}, "values": {"sites": {"Y": {"Vzz_1e21_V_per_m2": -1.13, "asymmetry": 0.0}, "Mo": {"Vzz_1e21_V_per_m2": -4.32, "asymmetry": 0.0, "isotope": "95Mo", "quadrupole_coupling_size_MHz": 2.3, "highest_NQR_line_MHz": 0.689}, "Ge": {"Vzz_1e21_V_per_m2": 4.0, "asymmetry": 0.3, "Vzz_axis": "at right angles to c", "isotope": "73Ge", "quadrupole_coupling_size_MHz": 18.9, "highest_NQR_line_MHz": 3.13}}}, "ground_state": {"method": "r²SCAN", "program": "dft", "energy_above_hull_meV_per_atom": 135, "magnetic_order": "none"}, "notes_on_the_results": {"notes": ["By Löwdin's projections, Ge's p orbital along the axis of Vzz holds 0.94 electrons, and the two across it 0.98 each on average. These counts move charge from anions to cations, so they compare only between sites with like neighbours, and to about 0.03 electron. In our tests an imbalance of under 0.2 electron followed the gradient poorly.", "At Y and Mo, a coarser mesh of k-points may change the gradient by up to a quarter, or by 0.04 × 10²¹ V/m² where it is small."]}, "run_times": {"this_property": ["r²SCAN single point with electric field gradients (10 atoms, 2,535 k-points): 16 s on 16 vCPUs (AMD EPYC).", "r²SCAN single point with electric field gradients (10 atoms, 1,100 k-points): 22 s on 4 vCPUs (AMD EPYC).", "r²SCAN single point (10 atoms, 576 k-points): 26 s on 4 vCPUs (AMD EPYC).", "Together these used 7.5 vCPU-minutes."]}}